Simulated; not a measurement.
{"formula": "MgSiP2", "space_group": "Pna2_1", "property": "surface energy and band edges", "of": {"face": "(1 1 0)", "termination": "MgP, with Mg at 0.87 Å beneath it as cut"}, "method": {"name": "r²SCAN on a slab, with HSE06 for the band edges that are marked so", "program": "dft", "known_error": "In our tests on ten faces, ionisation energies were on average 0.4 eV off in HSE06 and 0.8 in r²SCAN, and up to 1.1 and 1.7 too low (MgO), and seven faces' affinities 0.3 and 0.4 eV off on average, and up to 0.9 and 1.2; the surface energy is untested."}, "notes": ["The band edges are the crystal's own, and leave out the face's states in the gap.", "The cut breaks 9.1 Mg–P (2.53 to 2.56 Å) and 3.0 Si–P (2.26 Å) bonds per nm², for the two new faces together.", "The slab is bare and stoichiometric. A learned potential (PET-OMat) chose its cut and starting positions, from which r²SCAN relaxed it, with its middle held. A reconstruction may have been missed.", "The remaining notes are on the crystal's structure and ground state.", "The gap in r²SCAN is typically 20 to 30% too narrow, by our tests."], "caution": "Some of these results are doubtful; see the notes after them.", "structure": {"cell": {"a": 6.574, "b": 8.04, "c": 6.349}, "sites": [["Mg", "4a", 0.0881, 0.1205, 0], ["Si", "4a", 0.0694, 0.626, 0.0038], ["P", "4a", 0.0524, 0.6072, 0.3593], ["P", "4a", 0.1029, 0.1458, 0.3997]], "relaxed_in": "r²SCAN", "starting_structure": "a calculated one from the Alexandria database", "slab": {"atoms": 64, "thickness_A": 20.4, "surface_cell": {"a": 6.35, "b": 10.38, "gamma": 90.0}}}, "values": {"surface_energy_J_per_m2": 1.14, "ionisation_energy_eV": 5.43, "electron_affinity_eV": 3.3, "ionisation_energy_hse06_eV": 5.73, "electron_affinity_hse06_eV": 3.18, "gap_at_face_eV": 0.79, "filled_surface_states_above_valence_top_eV": 0.81, "empty_surface_states_below_conduction_bottom_eV": 0.52, "tensile_surface_stress_averaged_over_directions_N_per_m": 0.4, "outer_atoms_move_out_from_slab_middle_A": {"P": 0.22, "Mg": -0.25}}, "ground_state": {"method": "r²SCAN", "program": "dft", "energy_above_hull_meV_per_atom": 0, "magnetic_order": "none"}, "notes_on_the_results": {"notes": ["The face's states suggest that broken Si–P bonds are left dangling, and a face that rebonds can have a far lower energy and other band edges.", "Another cut of this face, which the learned potential puts about as low or lower, wasn't calculated to the end or failed a check."]}, "run_times": {"this_property": ["The learned potential PET-OMat, first guess at the structure, which DFT may not use (16 atoms): 13 s on 4 vCPUs (AMD EPYC).", "The learned potential PET-OMat, screening and relaxations of candidate slabs, 3 runs (at most 128 atoms): from 1.7 min (1 face) to 11 min (14 faces) on 16 vCPUs (AMD EPYC), summing to 15 min.", "r²SCAN relaxation in a fixed cell, 8 runs (cell with vacuum): from 16 s (32 atoms, 9 k-points, 6 steps) to 42 s (64 atoms, 12 k-points, 6 steps) on 16 vCPUs (AMD EPYC), summing to 3.1 min.", "r²SCAN single point, 15 runs: from 12 s (48 atoms, 6 k-points, cell with vacuum) to 5.5 min (128 atoms, 27 k-points, cell with vacuum) on 16 vCPUs (AMD EPYC), summing to 13 min.", "r²SCAN single point, 8 runs: from 10 s (32 atoms, 4 k-points, cell with vacuum) to 23 s (32 atoms, 20 k-points) on 4 vCPUs (AMD EPYC), summing to 1.9 min.", "r²SCAN single point with band energies, 4 runs (cell with vacuum): from 44 s (48 atoms, 16 k-points, bands at 16 k-points) to 62 s (64 atoms, 15 k-points, bands at 14 k-points) on 16 vCPUs, summing to 3.3 min.", "r²SCAN single point with band energies, 2 runs (16 atoms, bands at 1 k-point): 12 s (36 k-points) and 12 s (24 k-points) on 4 vCPUs (AMD EPYC).", "HSE06 single point with band energies (16 atoms, 36 k-points, bands at 6 k-points): 26 s on 16 vCPUs (AMD EPYC).", "HSE06 single point, 4 runs (cell with vacuum): from 19 s (32 atoms, 4 k-points) to 92 s (48 atoms, 6 k-points) on 16 vCPUs (AMD EPYC), summing to 2.7 min.", "Together these used 10 vCPU-hours.", "These runs were for 6 cuts of its faces together."]}}